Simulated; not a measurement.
{"formula": "K2Bi2PaS6", "space_group": "C2/m", "property": "band gap", "method": {"name": "HSE06, without phonons or spin–orbit coupling", "program": "dft", "known_error": "We have no test on such magnets, and in our tests on four magnetic dioxides of actinides HSE06 missed the measured gap by 0.3 eV on average."}, "notes": ["The least direct gap is taken within one spin.", "Spin–orbit coupling, which is left out, may narrow this gap.", "In our tests on 266 insulators with bismuth, it took 0.45 eV off the gap in the median, and up to 1.7.", "HSE06 with spin–orbit coupling isn't set up here for magnets.", "Coordinates of k are in the reciprocal axes of the conventional cell.", "The remaining notes are on the crystal's structure and ground state.", "Few compounds of Pa have been made, so a missing competing phase is likelier than usual.", "A partly filled 5f shell has several states in r²SCAN, and a calculation can end in one that is up to 0.1 eV per atom above the lowest, with another gap and another ranking of the magnetic orders.", "r²SCAN puts the filled 5f levels of protactinium too high and the empty ones too low, so the real gap may be much wider than r²SCAN's.", "The ground state's two gaps alone don't show whether spin–orbit coupling has inverted the bands.", "r²SCAN+rVV10 can choose the wrong magnetic order, or give one to a crystal that really has none."], "caution": "The crystal's structure or ground state is in some doubt; see the notes after the results.", "values": {"band_gap_eV": 2.05, "gap_type": "between opposite spins", "valence_top_at": "zone-boundary point k = (0, 1, 0)", "conduction_bottom_at": "Γ", "least_direct_gap_eV": 2.12, "least_direct_gap_at": "Γ", "band_gap_with_spin_orbit_eV": null}, "structure": {"cell": {"a": 7.072, "b": 12.213, "c": 7.79, "beta": 108.18}, "sites": [["K", "4g", 0, 0.1704, 0], ["Bi", "4h", 0, 0.3327, 0.5], ["Pa", "2c", 0, 0, 0.5], ["S", "4i", 0.2503, 0, 0.2941], ["S", "8j", 0.232, 0.1638, 0.7055]], "relaxed_in": "r²SCAN+rVV10", "starting_structure": "a calculated one from the Alexandria database"}, "ground_state": {"method": "r²SCAN+rVV10", "program": "dft", "energy_above_hull_meV_per_atom": 36, "band_gap_eV": 0.79, "band_gap_with_spin_orbit_eV": 0.11, "magnetic_order": "ferromagnetic", "kind_of_order_is_decided_in_this_method": false}, "notes_on_the_results": {"notes": ["The valence top is in the majority spin, and the conduction bottom in the other.", "The remaining notes are on the crystal's structure and ground state.", "The ground state's moments on protactinium are the spins alone, without the orbital moments that spin–orbit coupling brings. The real moments on protactinium, and their order, may be quite different, or they may vanish.", "The magnetic order is undecided, since the lowest states are too close to rank with confidence. The spins lie 7.1 Å or more apart and hardly couple, so they would be paramagnetic at all but the lowest temperatures."]}, "run_times": {"this_property": ["HSE06 single point with band energies, 2 runs (11 atoms, 3×3×3 k-mesh, bands at 7 k-points, spin-polarised): 2.0 to 5.1 min each on 16 vCPUs.", "PBEsol+U single point, 2 runs (11 atoms, 8 k-points, spin-polarised): 18 to 23 s each on 4 vCPUs (Intel Xeon).", "PBEsol+U search for the lowest filling of the orbitals (11 atoms, 8 k-points, spin-polarised, light settings): 15 s on 4 vCPUs (Intel Xeon).", "Together these used 2.0 vCPU-hours."]}}